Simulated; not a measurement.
{"formula": "InAsS4", "space_group": "I-4", "property": "point defect", "of": {"defect": "interstitial As"}, "method": {"name": "HSE06 supercell at one k-point, with the atoms held where r²SCAN+rVV10 left them after a search in PBEsol, and corrected for its size", "program": "VASP 6.6.1, with our DFT code for the band gap and the permittivities, and pydefect 0.10.1 for the correction"}, "notes": ["Charges from +3 to −1 were calculated, in a supercell of 48 atoms whose images lie 11.4 Å apart. There, at one mean-value k-point, away from Γ, VASP relaxed 19 defect structures with PBEsol, and then, with r²SCAN+rVV10, the best at each charge that the defect held. A relaxation stops, often at its first step in the second functional, once it is predicted to gain under 4 meV more in the first or 8 meV in the second, and that gain is counted. One that runs out of steps may have up to 50 meV left. The size correction (after Kumagai and Oba) uses a static permittivity of 8.3 to 10.5 by axis.", "Each charge's spin was chosen at a k-point that splits degenerate levels, and in PBEsol unless another came close there, so a higher one may be the true one. Only its likeliest places were calculated, so a lower one may have been missed. Only the nearest neighbours are listed, so longer bonds may be left out.", "The remaining notes are on the crystal's structure and ground state.", "The gap in r²SCAN+rVV10 is typically 20 to 30% too narrow, by our tests."], "caution": "Some of these results are doubtful; see the notes after them.", "values": {"host_band_gap_eV": 2.94, "stable_charges": [3, 2, 1, 0, -1], "further_charges_may_be_stable": true, "transition_levels": [{"charges": "+3/+2", "above_valence_band_eV": 0.49, "below_conduction_band_eV": 2.44}, {"charges": "+2/+1", "above_valence_band_eV": 0.92, "below_conduction_band_eV": 2.02}, {"charges": "+1/0", "above_valence_band_eV": 1.43, "below_conduction_band_eV": 1.5}, {"charges": "0/-1", "above_valence_band_eV": 1.69, "below_conduction_band_eV": 1.24}]}, "structure": {"cell": {"a": 5.703, "c": 9.33}, "sites": [["In", "2a", 0, 0, 0], ["As", "2c", 0, 0.5, 0.25], ["S", "8g", 0.2063, 0.2518, 0.3744]], "relaxed_in": "r²SCAN+rVV10", "starting_structure": "a calculated one from the Alexandria database"}, "ground_state": {"method": "r²SCAN+rVV10", "program": "our DFT code", "energy_above_hull_meV_per_atom": 84, "magnetic_order": "none"}, "notes_on_the_results": {"notes": ["VASP then ran HSE06 on five of the defect's structures and on the perfect cell, with the atoms held. Those are the states that were stable in r²SCAN or might become so, and the hybrid hasn't tested any other charge. The valence-band top is the perfect cell's highest level, moved by r²SCAN's step from its k-point to the true top, and the gap of 2.9 eV is HSE06's by our DFT code.", "As the Fermi level rises through the gap, the defect's charge goes from +3 to +2, then +1, then 0, then −1. (+3/+2) lies 0.49 eV above the valence-band top and 2.44 eV below the conduction-band bottom. (+2/+1) lies 0.92 eV above the valence-band top and 2.02 eV below the conduction-band bottom. (+1/0) lies 1.43 eV above the valence-band top and 1.50 eV below the conduction-band bottom. (0/−1) lies 1.69 eV above the valence-band top and 1.24 eV below the conduction-band bottom.", "Counting from the valence-band top, the study from r²SCAN+rVV10's energies, in the same gap, has (+3/+2) at 0.46 eV; (+2/+1) at 1.00 eV; (+1/0) at 1.31 eV; (0/−1) at 1.68 eV.", "At a charge of +3, it has 6 S at 2.55 to 2.73 Å. At a charge of +2, with one unpaired electron and 48% of the atoms' spin on one As, it has 3 S at 2.28 to 2.60 Å. At a charge of +1, it has 2 S at 2.14 to 2.44 Å, and one S atom has moved 1.6 Å away from it. At a charge of 0, with one unpaired electron and 47% of the atoms' spin on one S, it has 1 S at 2.13 Å and 1 As at 2.45 Å, and one S atom has moved 1.7 Å away from it. At a charge of −1, it has 2 S at 2.15 to 2.29 Å and 1 As at 2.43 Å, and one S atom has moved 1.5 Å away from it.", "At a charge of +3 and −1 at least one starting structure didn't settle, or rearranged the whole cell, and is left out. The search stops at a charge of +3, though the defect has more electrons to lose. So a level may be missing where the Fermi level is low.", "HSE06 often makes so wide a gap too narrow, by a few tenths of an eV or, in the widest, by over 2 eV, so levels may lie further from one edge or both than is given, and one just inside the true gap may be missed."], "on_the_method": {"known_error": "This sort of defect wasn't checked systematically, but donors' levels deeper than 0.1 eV were 0.3 eV from measured ones on average, and anion vacancies' 0.5 eV."}}, "run_times": {"this_property": ["Our DFT code, r²SCAN single point, 2 runs (6 atoms): 6 s (4×4×4 k-mesh) and 8 s (245 k-points) on 4 vCPUs.", "Our DFT code, r²SCAN single point with band energies, 2 runs (6 atoms, 4×4×4 k-mesh): 6 s (bands at 18 k-points) and 12 s (bands at 81 k-points) on 4 vCPUs (Intel Xeon 6975P-C).", "Our DFT code, HSE06 single point with band energies (6 atoms, 4×4×4 k-mesh, bands at 2 k-points): 19 s on 16 vCPUs (AMD EPYC).", "Our DFT code, r²SCAN single point with band energies (6 atoms, 5×5×5 k-mesh, bands at 4 k-points): 7 s on 4 vCPUs (AMD EPYC).", "Our DFT code, r²SCAN DFPT Γ-point phonons, permittivity and Born charges with their ground state (6 atoms, 5×5×5 k-mesh, further k-points of its own for the field's response): 26 s on 4 vCPUs (Intel Xeon 6975P-C).", "pydefect, finite-size charge corrections, 25 runs: 2 to 3 s each on 4 vCPUs, summing to 58 s.", "Its runs, timed or not, include those on the perfect crystal, and the semilocal search for the defect's structures."]}}